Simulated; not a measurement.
{"property": "capture of carriers at a defect's level", "host": "Hf₀.₅Zr₀.₅O₂ in hafnia's polar orthorhombic form, with Hf and Zr in alternate (001) planes", "formula": "HfZrO4", "space_group": "Pc", "defect": "Rh on a site of Hf", "symbol": "Rh_Hf", "level": "(-1/-2)", "series": ["Capture at the levels of Rh_Hf in Hf₀.₅Zr₀.₅O₂ in hafnia's polar orthorhombic form, with Hf and Zr in alternate (001) planes", "Capture at the (-1/-2) level of Rh_Hf in Hf₀.₅Zr₀.₅O₂ in hafnia's polar orthorhombic form, with Hf and Zr in alternate (001) planes, alone and with a neighbouring defect", "Capture at the (-1/-2) level of defects on a site of Hf in Hf₀.₅Zr₀.₅O₂ in hafnia's polar orthorhombic form, with Hf and Zr in alternate (001) planes", "Capture at the (-1/-2) level of Rh on a cation's site, in several hosts"], "method": "Every value is calculated by DFT, and not measured, in our plane-wave PAW DFT code. Each is under its method's name: the screened hybrid HSE06; DD-r²SCAN, which is r²SCAN with a share of 1/ε∞ = 0.205 of unscreened exact exchange; the middle-range hybrid HISS; or plain r²SCAN, whose gap is too narrow. The cell has 144 sites, on r²SCAN's lattice, with one mean-value k-point and smooth cutoffs centred on 510 eV (HSE06 and HISS) and 540 eV (DD-r²SCAN and r²SCAN). Each charge's start came from a search of many sites, shapes and spins in r²SCAN and HSE06. HSE06 relaxed those starts. To find two states that a downhill path joins, one charge's structure is then given the other charge and relaxed. Each method relaxed both states at those spins, and followed each along the line through the minima, with closed shells kept unpolarised. Lower electronic states were searched for at both minima's structures, and not at the other points. The points take a looser SCF tolerance than the default, which moved a test's energy by under 0.2 meV. Where the carrier leaves its orbital on the defect, the difference of the two curves is extended as a straight line. Levels have Kumagai and Oba's correction (Phys. Rev. B 89, 195205), and count from that method's own band edges. The ions beyond the cell are added, as a second vibration that a point charge displaces, to the relaxation energies, Huang–Rhys factors, light, barriers and cross-sections. Cross-sections follow Alkauskas, Yan and Van de Walle (Phys. Rev. B 90, 075202), on each method's anharmonic curves. All take HSE06's electron–phonon coupling with the bands within 26 meV of the edge, uncorrected for the cell's charge, and a point charge's Sommerfeld factor at HSE06's harmonic mean mass. That analysis is by our own code. There is no spin–orbit coupling, dispersion term, vibrational entropy or narrowing of the gap by vibrations.", "lab_check": {"result": "This kind missed most of the marks that were set before it was compared with measurements. Only its levels passed. The figures are HSE06's, mostly for Si, Ge and GaN, and no gate oxide or silicon nitride was checked.", "levels": "Passed in HSE06 and DD-r²SCAN, and missed in the other two. 55 of 57 were found, and missed by 0.13 eV on average (10% of the gap), and by up to 0.67. DD-r²SCAN's missed by 0.13, HISS's by 0.18 and r²SCAN's by 0.28. Differences within a host missed by 0.14 eV, which is 90% of their mean size, though those over 0.2 eV had the right sign in 93% of pairs. The only three in oxides (Ga₂O₃ and ZnO) were all about 0.4 eV too shallow (34 to 71% of their depth). HSE06's gaps of GaN and AlN are 8% too narrow, and the other hybrids' 5 to 16% too wide. Oxides' gaps may be further off.", "relaxation_energies": "Missed. 20 were too large by 0.17 eV on average (53% of the measured mean), as an offset and not a factor, and the other hybrids' were larger still. In GaN about 0.07 eV of that comes from how the measured ones are defined. Changes within a host were good to 28%, and those over 0.1 eV had the right sign in 96% of pairs. Ten phonon energies were 37% too low, largely as they leave out the ions beyond the cell.", "light": "Missed. All 16 energies were too low, by 0.45 eV on average (17%; DD-r²SCAN's missed by 12% and HISS's by 11%) and by up to 1.3 in ZnO, though changes over 0.2 eV within a host all had the right sign. Ten widths in GaN were within 11% on average, but their order was unreliable.", "cross_sections": "Missed badly. 30 of 44 got a value. The 16 that release under three times their relaxation energy were off by a median factor of 10, and by up to 10⁵. The other 14 were off by a median factor of about 6,000, and by up to 10¹⁰ or more, nearly all too low, as were all 7 at attractive centres.", "barriers": "Missed. The cross-sections' own had a value for only 11, which missed by 0.02 eV on average, or as much as their size. Of the 16 classical barriers on the curves, 8 were under 0.1 eV, and the rest were 0.12 to 2.3 eV. So a high barrier or a small cross-section here doesn't show that the real capture is slow."}, "known_error": "A random sample, of 69 levels of 25 defects, was repeated in HSE06 in a cell about twice as large, at one k-point. In gaps over 2 eV the levels moved by 0.3% of the gap on average, the relaxation energies by 1.5% of their mean and the barriers by 5% of theirs. In narrower gaps those were 1.3%, 7% and 27%, the last mostly in a few cases. Cross-sections typically moved under twofold, but at worst by over 10⁵ (in Ge). By the later, fuller set of those repeats, about one in nine distances between the minima, and one in seven Huang–Rhys factors, moved by 10% or more. Searching 26 crossings in all coordinates changed their barriers by about 20% of their mean, and lowered 5 by over 0.1 eV. In a small cell, VASP's HSE06 repeated 172 sums of the two relaxation energies to 0.3% of their mean in the wider gaps, and to 0.5% in the narrower. In one more it ended in another electronic state, and was 55% higher. A barrier that rests on an extended curve is rough. Searching 47 defects again, with three times the random moves, found a state that was over 0.1 eV lower at 5 of their 154 stable charges (3%), all in oxides.", "definitions": "Q is the mass-weighted distance along the straight line from the higher charge's minimum (x = 0) to the lower's (x = 1). A charge's relaxation energy is its energy at the other's structure above its own minimum. Its phonon energy is from the cell's curvature along Q about that minimum, and its Huang–Rhys factor counts the phonons in its relaxation. A barrier on the curves is the least classical energy at which the two states meet, with the carrier at its band's edge. Tunnelling or a crossing off the line can make a real activation energy far lower, and a repulsive centre's field adds to it. Marcus's is (released − λ)²/4λ, for the mean relaxation energy λ, where the two are within twofold. A capture is inverted if it releases more than the final charge's relaxation energy. Light's energies are vertical ones, between the level and that band's edge. They're given where they lie in the gap and both charges keep the carrier on the defect, and don't show that it glows. A width is at half height, for a Gaussian. It takes one vibration along the line for all those in the cell, and so is narrower than they would give wherever soft and stiff ones both take part. A cross-section is for direct capture by many phonons alone, into one final structure, and is the coefficient over √(3kT/m), with the density-of-states mass. It leaves out capture through excited or hydrogen-like states, other vibrations, Auger capture and light, so a real one can be far larger. The carrier is taken to be in its band, though many oxides trap holes by themselves. A host's atom between the sites, with an empty site beside it, has sometimes just swung aside by about 1 Å, with its bonds whole. A small v is a vacancy.", "notes_with_values_in_HSE06_unless_they_name_another_method": ["In this host HSE06 traps a hole with no defect, about 0.35 eV from its band's edge. So a defect binds one only by as much as its level is deeper than that.", "Some of these results are doubtful; see the notes after them."], "band_gap_eV": {"HSE06": 5.62, "DD-r²SCAN": 6.33, "HISS": 6.49, "r²SCAN": 4.47}, "level_above_valence_band_eV": {"HSE06": 3.59, "DD-r²SCAN": 3.84, "HISS": 4.05, "r²SCAN": 2.88}, "distance_between_the_minima_u½Å": {"HSE06": 3.07, "DD-r²SCAN": 3.01, "HISS": 2.96, "r²SCAN": 3.08}, "longest_move_of_an_atom_Å": {"HSE06": 0.36, "DD-r²SCAN": 0.36, "HISS": 0.34, "r²SCAN": 0.38}, "part_of_each_relaxation_energy_from_ions_beyond_the_cell_eV": 0.29, "states": [{"charge": -1, "net_spin_μB": 0, "structure_in_HSE06": "One Rh lies 0.35 Å from a 7-fold site of Hf, with 6 O at 1.98 to 2.25 Å.", "relaxation_energy_eV": {"HSE06": 1.41, "DD-r²SCAN": 1.45, "HISS": 1.52, "r²SCAN": 1.29}, "phonon_energy_meV": {"HSE06": 37, "DD-r²SCAN": 38, "HISS": 40, "r²SCAN": 34}, "Huang_Rhys_factor": {"HSE06": 34.0, "DD-r²SCAN": 34.0, "HISS": 35.0, "r²SCAN": 33.0}}, {"charge": -2, "net_spin_μB": 1, "structure_in_HSE06": "One Rh lies 0.33 Å from a 7-fold site of Hf, with 6 O at 2.08 to 2.63 Å.", "relaxation_energy_eV": {"HSE06": 1.5, "DD-r²SCAN": 1.54, "HISS": 1.66, "r²SCAN": 1.3}, "phonon_energy_meV": {"HSE06": 31, "DD-r²SCAN": 32, "HISS": 33, "r²SCAN": 28}, "Huang_Rhys_factor": {"HSE06": 43.0, "DD-r²SCAN": 43.0, "HISS": 45.0, "r²SCAN": 39.0}}], "electron_capture": {"reaction": "Rh_Hf(-1) + e⁻ → Rh_Hf(-2)", "centre": "repulsive", "energy_released_eV": {"HSE06": 2.03, "DD-r²SCAN": 2.49, "HISS": 2.45, "r²SCAN": 1.58}, "barrier_rests_on_an_extended_curve_in": "HSE06, DD-r²SCAN, HISS and r²SCAN", "barrier_on_the_curves_eV": {"HSE06": 0.05, "r²SCAN": 0.02}, "Marcus's_barrier_eV": {"HSE06": 0.06, "DD-r²SCAN": 0.17, "HISS": 0.11, "r²SCAN": 0.02}, "emitted_light_eV": {"HSE06": 0.53, "DD-r²SCAN": 0.95, "HISS": 0.79, "r²SCAN": 0.28}, "its_width_at_0_K_eV": {"DD-r²SCAN": 0.61}, "absorbed_light_that_frees_the_carrier_eV": {"HSE06": 3.44, "DD-r²SCAN": 3.94, "HISS": 3.97, "r²SCAN": 2.87}, "doubts_on_the_cross_section": "With the coupling at Rh_Hf(-1) instead, HSE06 gives 2.9e-18 cm².", "direct_multiphonon_cross_section_at_300_K_cm²": {"HSE06": 3.6e-17, "DD-r²SCAN": 2.1e-18, "HISS": 9.4e-18, "r²SCAN": 9.7e-17}, "its_range_among_the_hybrids_in_decades": 1.2, "in_HSE06": {"coupling_eV_per_u½Å": 0.02, "coupling_taken_at": "Rh_Hf(-2)", "Sommerfeld_factor_at_300_K": 0.015, "coefficient_at_300_K_cm³_per_s": 3.1e-10, "cross_section_cm²": {"150 K": 7.9e-18, "450 K": 7.7e-17}, "its_activation_energy_near_300_K_eV": 0.05}}, "hole_capture": {"reaction": "Rh_Hf(-2) + h⁺ → Rh_Hf(-1)", "centre": "attractive", "energy_released_eV": {"HSE06": 3.59, "DD-r²SCAN": 3.84, "HISS": 4.05, "r²SCAN": 2.88}, "Marcus's_barrier_eV": {"HSE06": 0.78, "DD-r²SCAN": 0.92, "HISS": 0.95, "r²SCAN": 0.49}, "emitted_light_eV": {"HSE06": 2.18, "DD-r²SCAN": 2.39, "HISS": 2.53, "r²SCAN": 1.6}, "its_width_at_0_K_eV": {"HSE06": 0.53, "DD-r²SCAN": 0.54, "HISS": 0.56, "r²SCAN": 0.51}, "absorbed_light_that_frees_the_carrier_eV": {"HSE06": 5.09, "DD-r²SCAN": 5.38, "HISS": 5.71, "r²SCAN": 4.18}, "doubts_on_the_cross_section": "An attractive centre often captures much faster through its hydrogen-like states.", "direct_multiphonon_cross_section_at_300_K_cm²": {"HSE06": 5.2e-24, "DD-r²SCAN": "under 1e-24", "HISS": "under 1e-24", "r²SCAN": 8.4e-20}, "in_HSE06": {"coupling_eV_per_u½Å": 0.018, "coupling_taken_at": "Rh_Hf(-1)", "Sommerfeld_factor_at_300_K": 18.0, "coefficient_at_300_K_cm³_per_s": 3.9e-17, "cross_section_cm²": {"150 K": "under 1e-24", "450 K": 1.3e-22}, "its_activation_energy_near_300_K_eV": 0.17}}, "agreement_between_methods": {"the_level_lies": {"in the gap's upper half": "HSE06, DD-r²SCAN, HISS and r²SCAN"}, "the_lower_barrier_on_the_curves_is": {"the electron's": "HSE06, DD-r²SCAN, HISS and r²SCAN"}, "the_electron's_capture_is": {"inverted": "HSE06, DD-r²SCAN, HISS and r²SCAN"}, "the_hole's_capture_is": {"inverted": "HSE06, DD-r²SCAN, HISS and r²SCAN"}, "range_of_λ_among_the_hybrids_as_percent_of_its_mean": 9}, "atoms_in_HSE06": {"orbital_that_takes_the_carrier": "By Löwdin's projections at x = 0.5 and one k-point, which can make like atoms differ, it has 64% on Rh1 (mostly d) and 13% on O1 (mostly p), and 1% on the half of the atoms that is furthest from the defect.", "bonds_and_near_distances_that_change_most_Å_from_-1_to_-2": ["O6–Rh1 2.250 → 2.633", "Hf2–O1 3.294 → 2.931", "O1–Rh1 1.980 → 2.263", "Hf1–O6 2.245 → 2.095", "Zr1–O1 2.163 → 2.047", "O3–Rh1 2.024 → 2.125"], "columns": "atom | place at x = 0, in Å from the defect's middle | move to x = 1, in Å | moments at x = 0 and 1, in μB | Bader charges likewise", "nearest_atoms": ["Rh1 | 0.00 0.00 0.00 | -0.10 0.10 0.00 | 0.00 0.82 | 1.44 1.10", "O1 | 0.25 0.93 1.73 | 0.02 -0.03 0.35 | 0.00 0.08 | -1.21 -1.29", "O3 | 1.03 -1.40 1.03 | -0.03 -0.01 -0.02 | 0.00 0.01 | -1.26 -1.31", "O4 | -1.09 1.56 -0.92 | -0.06 0.07 -0.02 | 0.00 0.00 | -1.27 -1.28", "O5 | -1.57 -1.04 0.95 | -0.09 0.03 0.03 | 0.00 0.01 | -1.28 -1.30", "Zr1 | 2.08 -0.06 2.33 | -0.03 -0.02 0.00 | 0.00 0.00 | 2.73 2.72", "Hf1 | 2.38 -2.42 -0.27 | 0.00 0.01 -0.01 | 0.00 0.00 | 2.78 2.77", "Zr2 | -0.60 2.65 2.33 | -0.01 -0.02 0.03 | 0.00 0.01 | 2.73 2.71", "O7 | 1.50 0.93 4.14 | 0.09 -0.07 0.16 | 0.00 0.01 | -1.38 -1.37", "Hf2 | -0.24 -0.07 4.83 | 0.02 0.01 -0.02 | 0.00 0.00 | 2.78 2.77"]}, "curves_in_HSE06": {"columns": "x | Q in u½Å | the cell's energy in eV above its own minimum, of Rh_Hf(-1) | of Rh_Hf(-2). Brackets mark a point that the curve leaves out, as one charge's electrons are changing their state there or before it, and a dash one that wasn't obtained.", "points": ["-1.10 | -3.36 | 2.636 | –", "-0.85 | -2.59 | 1.433 | –", "-0.59 | -1.80 | 0.632 | –", "-0.32 | -0.99 | 0.175 | (2.068)", "0.00 | 0.00 | 0.000 | 1.216", "0.25 | 0.77 | 0.087 | 0.664", "0.75 | 2.30 | 0.678 | 0.069", "1.00 | 3.07 | 1.126 | 0.000", "1.35 | 4.15 | 1.888 | 0.127", "1.78 | 5.45 | 2.957 | 0.581", "2.23 | 6.83 | 4.260 | 1.389", "2.70 | 8.28 | 5.853 | 2.607"]}, "host_crystal": {"primitive_cell_Å": ["0.0000 5.0511 0.0000", "-0.0077 0.0000 5.0781", "5.2654 0.0000 -0.0080"], "supercell_matrix": [[-2, 1, -1], [1, -2, -1], [-1, -2, 1]], "nearest_image_Å": 12.5, "means_over_directions_in_r²SCAN": {"optical_permittivity": 4.88, "static_permittivity": 23.6, "mean_longitudinal_optical_phonon_meV": 83}, "masses_of_one_band_and_valley_in_HSE06": {"electron": {"density_of_states": 1.8, "harmonic_mean": 1.8}, "hole": {"density_of_states": 2.5, "harmonic_mean": 1.7}}}, "notes_on_the_results": {"notes_with_values_in_HSE06_unless_they_name_another_method": ["At the other charge's structure Rh_Hf(-1) has a lower electronic state than the one whose values are given: by 0.06 eV in DD-r²SCAN (net spin 0 μB)."]}, "run_times": ["HSE06 relaxation and search for lower electronic states in our DFT code, 3 runs (144 atoms): 38 to 41 s each on one H100.", "HSE06 in our DFT code: both charges' relaxations, the points of both curves, and the searches for lower electronic states (144 atoms): 312 s on one H100.", "HSE06 relaxation of the perfect supercell, and band edges in the primitive cell, in our DFT code (144 atoms): 24 s on one H200.", "HSE06 electron–phonon couplings with the band edges in our DFT code (144 atoms): 155 s on one H100.", "DD-r²SCAN in our DFT code: both charges' relaxations, the points of both curves, and the searches for lower electronic states (144 atoms): 388 s on one H100.", "DD-r²SCAN relaxation of the perfect supercell, and band edges in the primitive cell, in our DFT code (144 atoms): 24 s on one H200.", "HISS in our DFT code: both charges' relaxations, the points of both curves, and the searches for lower electronic states (144 atoms): 447 s on one H100.", "HISS relaxation of the perfect supercell, and band edges in the primitive cell, in our DFT code (144 atoms): 34 s on one H200.", "r²SCAN in our DFT code: both charges' relaxations, the points of both curves, and the searches for lower electronic states (144 atoms): 1,297 s on 32 vCPUs (AMD EPYC 9755).", "r²SCAN relaxation of the perfect supercell, and band edges in the primitive cell, in our DFT code (144 atoms): 17 s on 32 vCPUs (AMD EPYC)."]}